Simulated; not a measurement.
{"formula": "EuAg2SiS4", "space_group": "I222", "property": "magnetic ground state among collinear orders", "method": {"name": "r²SCAN", "program": "dft", "known_error": "On compounds whose moments are Eu's in our tests, it told rightly whether a magnet has a net moment or is an antiferromagnet in 40 of 65, gave a net moment to 25 of the 51 antiferromagnets, and gave moments to all 6 that have no magnetic order. Its competing phases and elements may have used any of our builds. Put on one zero, their energies agreed within 0.13 meV per atom in nine of ten, but about one magnetic run in fifty ended in another state."}, "notes": ["The moments are spins alone, and a site's is that within a sphere whose radius is about 0.4 of its atom's shortest bond.", "r²SCAN can make the volume of a compound of divalent Eu 5% too small.", "r²SCAN puts europium's filled 4f states too high, so the real gap may be much wider than r²SCAN's."], "caution": "Some of these results are doubtful; see the notes after them.", "structure": {"cell": {"a": 6.78, "b": 6.811, "c": 7.491}, "sites": [["Ag", "4i", 0, 0, 0.2958], ["Eu", "2b", 0.5, 0, 0], ["Si", "2d", 0, 0.5, 0], ["S", "8k", 0.1823, 0.3159, 0.1604]], "relaxed_in": "r²SCAN", "starting_structure": "a calculated one from the Open Quantum Materials Database"}, "values": {"magnetic_order": "ferromagnetic", "kind_of_order_is_decided_in_this_method": false, "net_moment_μB_per_formula_unit": 7.0, "magnetisation_T": 0.47, "site_moments_μB": {"Eu": 6.9}, "list_of_orders": [{"order": "parallel spins", "energy_meV_per_magnetic_atom": 0}, {"order": "spins opposed in half of the Eu–Eu pairs at 6.09 Å, all at 6.81 Å and none at 7.49 Å", "energy_meV_per_magnetic_atom": 0.3}, {"order": "spins opposed in half of the Eu–Eu pairs at 6.09 Å, all at 6.81 Å and all at 7.49 Å", "energy_meV_per_magnetic_atom": 0.3}, {"order": "spins opposed in half of the Eu–Eu pairs at 6.09 Å, none at 6.81 Å and all at 7.49 Å", "energy_meV_per_magnetic_atom": 0.4}, {"order": "spins opposed in all of the Eu–Eu pairs at 6.09 Å, none at 6.81 Å and none at 7.49 Å", "energy_meV_per_magnetic_atom": 0.6}]}, "ground_state": {"method": "r²SCAN", "program": "dft", "energy_above_hull_meV_per_atom": 0}, "notes_on_the_results": {"notes": ["By their coarse meshes of k-points, the list's energies can be several meV off.", "The lowest orders that were compared lie within 1 meV per magnetic atom of each other, so in this method the crystal would order only below about 10 K, if at all, unless other pairs of spins couple more strongly.", "The magnetic order is undecided, since the lowest states are too close to rank with confidence. One of them has opposed spins and no net moment, and the values are for another. The pairs that S bridges at over 140° are Eu–S–Eu at 6.09 Å (146°).", "This is the lowest state found from six collinear starts. The list's distances and energies, per Eu, are from rougher runs with fewer k-points, on the structure relaxed from parallel spins. With the full k-points, and relaxed only where that promised a gain, the best other state lies 0.3 meV per Eu higher."]}}